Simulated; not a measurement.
{"formula": "Rb2HfBr2Cl4", "space_group": "I4/mmm", "property": "relaxed structure and formation energy", "method": {"name": "r²SCAN+rVV10", "program": "dft"}, "notes": ["The values with spin–orbit coupling rest on a further run, with no atom moved. All the others leave it out.", "The hull is built from a list of measured and predicted phases of these elements, in the same method. Most of those were relaxed by a learned potential and then loosely by DFT, which in a few left the potential's cell as it was.", "In our tests the cohesive energies of 22 transition metals missed by 0.4 eV per atom on average, and a compound carries its elements' errors in proportion.", "The formation energy is relative to bcc Rb, hcp Hf, solid Br₂ and Cl₂ molecules.", "Our list of phases has no other structure of this formula, so none was compared.", "The gap of a halide in r²SCAN+rVV10 is typically 25 to 35% too narrow, by our tests.", "With spin–orbit coupling a gap in r²SCAN+rVV10 is usually too narrow, so it needn't be nearer the real one than the gap without."], "values": {"formation_energy_eV_per_atom": -2.193, "energy_above_hull_meV_per_atom": 3, "cohesive_energy_eV_per_atom": 4.03, "band_gap_eV": 3.96, "gap_is_direct": true, "least_direct_gap_eV": 3.96, "density_g_per_cm3": 4.04, "volume_Å3_per_atom": 29.7, "magnetic_order": "none", "formation_energy_with_spin_orbit_eV_per_atom": -2.191, "band_gap_with_spin_orbit_eV": 3.77, "least_direct_gap_with_spin_orbit_eV": 3.77, "dimensions_of_bonding": 3, "is_polar": false, "nearest_neighbours_Å": {"Hf–Cl": 2.44, "Hf–Br": 2.61, "Rb–Br": 3.6}, "neighbours": {"Rb": "4 Br at 3.60 Å and 8 Cl at 3.63 Å [RbBr₄Cl₈ cuboctahedron]", "Hf": "4 Cl at 2.44 Å and 2 Br at 2.61 Å [HfCl₄Br₂ octahedron]", "Br": "1 Hf at 2.61 Å and 4 Rb at 3.60 Å", "Cl": "1 Hf at 2.44 Å and 4 Rb at 3.63 Å"}, "lowest_mixture_of_other_formulas": [{"formula": "Rb2HfCl6", "space_group": "Fm-3m", "share_of_atoms": 0.667, "formation_energy_eV_per_atom": -2.362, "structure_is_by_analogy": true}, {"formula": "Rb2HfBr6", "space_group": "Fm-3m", "share_of_atoms": 0.333, "formation_energy_eV_per_atom": -1.863, "structure_is_by_analogy": true}], "energy_above_that_mixture_meV_per_atom": 3}, "structure": {"cell": {"a": 7.198, "c": 10.32}, "sites": [["Rb", "4d", 0, 0.5, 0.25], ["Hf", "2a", 0, 0, 0], ["Br", "4e", 0, 0, 0.2533], ["Cl", "8h", 0.2401, 0.2401, 0]], "relaxed_in": "r²SCAN+rVV10", "before_relaxation": {"source": "a calculated one, made by putting other elements into a structure from the Materials Project or the Crystallography Open Database and relaxing it with the learned potential PET-OMat", "space_group": "Fmmm", "cell": {"a": 10.493, "b": 10.735, "c": 10.745}, "sites": [["Rb", "8f", 0.25, 0.25, 0.25], ["Hf", "4a", 0, 0, 0], ["Br", "8i", 0, 0, 0.2457], ["Cl", "8g", 0.2336, 0, 0], ["Cl", "8h", 0, 0.2289, 0]]}}, "notes_on_the_results": {"notes": ["DFT reaches this structure both by itself and after a learned potential has taken the relaxation's first steps. No distortion of lower symmetry was looked for, except any that an order of spins or orbitals brings, so the crystal may be unstable against one.", "The crystal's relaxation began in space group Fmmm with 9 atoms in the primitive cell, and ended within 0.03 Å of the higher symmetry of space group I4/mmm.", "No moments survive from a start with parallel spins.", "The band gap is direct, at Γ."], "on_the_method": {"known_error": "On compounds with a large volume per atom in our tests, it missed measured formation enthalpies by 0.06 eV per atom and volumes by 1.7% on average. Its competing phases and elements may have used any of our builds. Put on one zero, their energies agreed within 0.13 meV per atom in nine of ten, but about one magnetic run in fifty ended in another state."}}, "run_times": {"relaxation_and_ground_state": ["The learned potential PET-MAD, first guess at the structure, which DFT may not use (9 atoms): 11 s on 4 vCPUs (AMD EPYC).", "r²SCAN+rVV10 single point, 3 runs (9 atoms): from 5 s (3×3×3 k-mesh) to 9 s (3×3×3 k-mesh, spin-polarised) on 4 vCPUs, summing to 23 s.", "r²SCAN+rVV10 relaxation, 2 runs (9 atoms): 8 s (3×3×3 k-mesh, 4 steps) and 16 s (45 k-points, 7 steps) on 4 vCPUs.", "r²SCAN+rVV10 relaxation (9 atoms, 144 k-points, 2 steps): 9 s on 16 vCPUs (Intel Xeon).", "r²SCAN+rVV10 single point with band energies, 2 runs (9 atoms, 4×4×4 k-mesh): 7 s (bands at 4 k-points) and 11 s (bands at 46 k-points) on 4 vCPUs (AMD EPYC).", "r²SCAN+rVV10+SOC single point with band energies, 2 runs (9 atoms, 3×3×3 k-mesh): 4 s (bands at 9 k-points) and 16 s (with a search for the band edges over many further k-points) on 16 vCPUs.", "Together these used 13 vCPU-minutes."]}}